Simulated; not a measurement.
{"formula": "Ba2VN3", "space_group": "Cmce", "property": "point defect", "of": {"defect": "interstitial N"}, "method": {"name": "r²SCAN supercell at one k-point, searched from several starting structures in PBEsol, relaxed in VASP, given its energies by single points in our DFT code, corrected for its size, and set against HSE06's band edges", "program": "VASP 6.6.1 for the supercells' structures, with our DFT code for their energies, our DFT code for the band edges and the permittivity, and pydefect 0.10.1 for the correction", "known_error": "This sort of defect wasn't checked systematically, but donors' levels deeper than 0.1 eV were 0.4 eV from measured ones on average, and anion vacancies' 0.6 eV; formation energies were 0.5 eV off for Schottky and Frenkel pairs, nearly all in halides, and a like calculation of neutral oxygen vacancies was 0.8 eV off. All those tests but the oxygen vacancies' had VASP's energies for the supercells, and not our DFT code's. The cells weren't relaxed again in our DFT code, which would usually change the energies only slightly. A capture's relaxation and emission peak are more sensitive to that."}, "notes": ["Charges from +3 to −3 were calculated, in a supercell of 72 atoms whose images lie 10.6 Å apart. There, at one mean-value k-point, away from Γ, VASP relaxed 23 defect structures with PBEsol, and then, with r²SCAN, the best at each charge that the defect held. A relaxation stops, often at its first step in the second functional, once it is predicted to gain under 4 meV more in the first or 8 meV in the second, and that gain is counted. One that runs out of steps may have up to 50 meV left. The size correction (after Kumagai and Oba) uses a static permittivity of 18 to 26 by axis.", "N₂ is taken as no richer than at 1000 K and 1 bar, and all else is at 0 K.", "The remaining notes are on the crystal's structure and ground state.", "The gap in r²SCAN is typically 20 to 30% too narrow, by our tests."], "caution": "Some of these results are doubtful; see the notes after them.", "values": {"host_band_gap_eV": 2.4, "stable_charges": [3, 2, 1, 0, -1], "further_charges_may_be_stable": true, "transition_levels": [{"charges": "+3/+2", "above_valence_band_eV": 0.05, "below_conduction_band_eV": 2.36}, {"charges": "+2/+1", "above_valence_band_eV": 0.42, "below_conduction_band_eV": 1.99}, {"charges": "+1/0", "above_valence_band_eV": 0.58, "below_conduction_band_eV": 1.82}, {"charges": "0/-1", "above_valence_band_eV": 1.71, "below_conduction_band_eV": 0.69}], "formation_energy_with_fermi_level_at_valence_band_top_eV": {"+3": 0.84, "+2": 0.89, "+1": 1.3, "0": 1.88, "-1": 3.6}, "formation_energy_with_fermi_level_in_mid_gap_eV": 1.88, "growth_for_these_energies": {"favours_the_defect": "most", "chemical_potentials_from_elements_at_0_K_eV": {"N": -1.03}, "in_equilibrium_with": ["N₂ gas at 1000 K and 1 bar"]}, "opposite_growth": {"chemical_potentials_from_elements_at_0_K_eV": {"N": -2.46}, "in_equilibrium_with": ["elemental Ba", "solid V₂N from the Materials Project"], "adds_to_formation_energy_eV": 1.43}, "unpaired_electrons": {"+3": 0, "+2": 1, "+1": 2, "0": 1, "-1": 0}, "capture_of_a_carrier": {"charge_before": -1, "captures": "hole", "zero_phonon_line_eV": 1.71, "relaxation_energy_eV": 0.55, "mean_phonon_energy_meV": 85, "huang_rhys_factor": null, "classical_barrier_to_nonradiative_capture_eV": 0.63, "emission_peak_if_radiative_eV": 1.17, "emission_width_at_300_K_eV": 0.53}}, "structure": {"cell": {"a": 5.885, "b": 11.576, "c": 12.998}, "sites": [["Ba", "8f", 0, 0.0558, 0.1456], ["Ba", "8f", 0, 0.1411, 0.5775], ["V", "8f", 0, 0.245, 0.3321], ["N", "8e", 0.25, 0.277, 0.25], ["N", "8f", 0, 0.0961, 0.3658], ["N", "8f", 0, 0.1665, 0.9426]], "relaxed_in": "r²SCAN", "starting_structure": "a calculated one from the Materials Project"}, "ground_state": {"method": "r²SCAN", "program": "our DFT code", "energy_above_hull_meV_per_atom": 0, "magnetic_order": "none"}, "notes_on_the_results": {"notes": ["Aligned by the mean electrostatic potential, HSE06's valence-band top lies 0.40 eV below r²SCAN's, and its conduction-band bottom 0.26 eV above r²SCAN's, whose gap is 1.75 eV with the supercell's settings. Unless it is said below, a deep level stays put while those edges move, so its depth changes by that edge's shift.", "The formation energies and levels are from single points in our DFT code with r²SCAN, at the same k-point, on the structures that VASP relaxed: the perfect cell's and the defect's at charges of +3, +2, +1, 0, −1, −2 and −3, and also as the trapped hole distorts it. The elements' energies are our DFT code's too, as the chemical potentials are. The structures, the spins, the orbitals that decide which states count and the relaxation that follows a capture are VASP's. So are r²SCAN's own gap and band edges above.", "At a charge of −1, it has 1 N at 1.40 Å, and one N atom has moved 0.7 Å away from it. At a charge of 0, with one unpaired electron and 71% of the atoms' spin on two N, it has 1 N at 1.34 Å. At a charge of +1, with two unpaired electrons and 58% of the atoms' spin on two N, it has 1 N at 1.22 Å. At a charge of +2, with one unpaired electron and 61% of the atoms' spin on two N, it has 1 N at 1.19 Å. At a charge of +3, it has 1 N at 1.17 Å.", "From its element at 0 K, whatever else that would form, it costs 1.03 eV less.", "At a charge of −1 the defect can capture a hole from the valence-band top, which frees 1.71 eV. The atoms then move, by 2.7 amu^½ Å in mass-weighted distance, and give 0.55 eV to phonons, so the emission peaks at 1.17 eV. Of that relaxation, 0.18 eV is the correction for the cell's size, mostly for the ions' polarisation beyond it. The motion and its forces are only those within the cell. By the forces that set off that motion, the phonons' mean energy is 85 meV, and so the Huang–Rhys factor is 6.4. That makes the band 0.51 eV wide at half its height in the cold, and 0.53 eV at 300 K. The two states' parabolas cross 0.63 eV up, which is the classical barrier to capture without light. Any error in HSE06's gap passes into these energies. Stiff modes rule the phonons' mean energy, and far softer ones the atoms' motion, so that Huang–Rhys factor can't be trusted. In our tests in GaN, this method's emission peaks were 0.15 to 0.9 eV too low.", "That near the valence-band top, and at so high a charge, (+3/+2) may not lie in the gap at all, given the error of the correction for the cell's size. The search stops at a charge of +3, though the defect has more electrons to lose. So a level may be missing, and the formation energy too high where the Fermi level is low.", "With the Fermi level at the valence-band top, the formation energy is 8.17 eV at a charge of −2 and 10.37 eV at −3. By these runs those charges are never stable, and in a larger cell the defect may not keep them.", "The level (+3/+2) lies inside r²SCAN's own valence band, and would leave the gap if it moved with that edge to HSE06's. The charge +1 is stable by only 0.08 eV, which is within this method's error, so it may not be stable at all. Each charge's spin was chosen at a k-point that splits degenerate levels, and in PBEsol unless another came close there, so a higher one may be the true one. Only its likeliest places were calculated, so a lower one may have been missed. Only the nearest neighbours are listed, so longer bonds may be left out. HSE06 often makes so wide a gap too narrow, by a few tenths of an eV or, in the widest, by over 2 eV, so levels may lie further from one edge or both than is given, and one just inside the true gap may be missed. The edges' error also passes into the formation energies of charged states, and of those with a shallow or localised carrier.", "The remaining notes are on the crystal's structure and ground state.", "Learned potentials relaxed some other structures of this formula and put them higher, and DFT didn't calculate them, so one may still be lower."]}, "run_times": {"this_property": ["Our DFT code, r²SCAN single point (24 atoms, 24 k-points): 13 s on 4 vCPUs (AMD EPYC).", "Our DFT code, HSE06 single point with band energies (24 atoms, 24 k-points, bands at 1 k-point): 3.1 min on 16 vCPUs (AMD EPYC).", "Our DFT code, r²SCAN single point with band energies (24 atoms, 75 k-points, bands at 4 k-points): 8 s on 16 vCPUs (AMD EPYC).", "Our DFT code, r²SCAN DFPT Γ-point phonons, permittivity and Born charges with their ground state (24 atoms, 48 k-points, further k-points of its own for the field's response): 1.9 min on 16 vCPUs (AMD EPYC).", "pydefect, finite-size charge corrections, 34 runs: 2 to 4 s each on 4 vCPUs, summing to 78 s.", "Our DFT code, r²SCAN single point, 9 runs (1 k-point): from 27 s (72 atoms) to 2.2 min (73 atoms, spin-polarised, charged cell) on 4 vCPUs (Intel Xeon), summing to 12 min.", "Our DFT code, r²SCAN single point with band energies (24 atoms, 75 k-points, bands at 13 k-points): 31 s on 4 vCPUs (Intel Xeon).", "Its runs, timed or not, include those on the perfect crystal, and any on an element, but not those behind its hull of competing phases."]}}